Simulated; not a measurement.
{"formula": "Rb2ZnGe", "space_group": "Cmcm", "property": "band gap", "method": {"name": "HSE06, without phonons or spin–orbit coupling, but for the values that name the coupling", "program": "dft", "known_error": "In our tests on 27 semiconductors to which it gave under 1 eV, HSE06 missed the measured gap by 0.2 eV on average."}, "notes": ["Coordinates of k are in the reciprocal axes of the conventional cell."], "values": {"band_gap_eV": 0.76, "gap_type": "indirect", "valence_top_at": "zone-boundary point k = (1, 0, 0)", "conduction_bottom_at": "Γ", "least_direct_gap_eV": 0.84, "least_direct_gap_at": "Γ", "band_gap_with_spin_orbit_eV": 0.76}, "structure": {"cell": {"a": 10.972, "b": 7.903, "c": 6.402}, "sites": [["Rb", "8g", 0.1667, 0.3519, 0.25], ["Zn", "4a", 0, 0, 0], ["Ge", "4c", 0, 0.7736, 0.25]], "relaxed_in": "r²SCAN", "starting_structure": "a calculated one from the Alexandria database"}, "ground_state": {"method": "r²SCAN", "program": "dft", "energy_above_hull_meV_per_atom": 0, "band_gap_eV": 0.7, "magnetic_order": "none"}, "notes_on_the_results": {"notes": ["Spin–orbit coupling doesn't change the gap in r²SCAN on this structure, and so is taken not to change HSE06's."]}, "run_times": {"this_property": ["HSE06 single point with band energies (8 atoms, 64 k-points, bands at 3 k-points): 13 s on 16 vCPUs (AMD EPYC).", "r²SCAN+SOC single point with band energies (8 atoms, 72 k-points, with a search for the band edges over many further k-points): 8 s on 16 vCPUs (AMD EPYC).", "Together these used 5.6 vCPU-minutes.", "Of these, the runs added for a study of the band edges with spin–orbit coupling (methods run: r²SCAN+SOC) used 2.1 vCPU-minutes.", "A calculation may also rest on runs that weren't added for it."]}}